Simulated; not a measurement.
{"formula": "Na8OI3Br3", "space_group": "R-3m", "property": "refractive index and optical absorption", "method": {"name": "r²SCAN+rVV10 by independent particles, moved to HSE06's gap, without excitons, local fields, phonons or spin–orbit coupling", "program": "dft", "known_error": "In our tests on 54 crystals with direct gaps over 1.2 eV, it missed the refractive index measured below the gap by 3% on average, while Abbe numbers were about a quarter too high, and absorption near the edge was often only half the measured."}, "notes": ["If p, d or f levels of I form a band edge, spin–orbit coupling mixes them, which can brighten a weak or forbidden transition, though not one that parity forbids, and can shrink the spread between polarisations.", "The onsets share the error of HSE06's gap. In our tests on 150 semiconductors to which it gave 1 to 4 eV, HSE06 missed the measured gap by 0.3 eV on average, and was up to about 1 eV too narrow in ionic ones.", "The remaining notes are on the crystal's structure and ground state.", "The gap in r²SCAN+rVV10 is typically 20 to 30% too narrow, by our tests."], "caution": "Some of these results are doubtful; see the notes after them.", "structure": {"cell": {"a": 8.428, "c": 21.363}, "sites": [["Na", "6c", 0, 0, 0.2577], ["Na", "18h", 0.1306, 0.8694, 0.0608], ["O", "3a", 0, 0, 0], ["I", "9d", 0.5, 0, 0.5], ["Br", "9e", 0.5, 0, 0]], "relaxed_in": "r²SCAN+rVV10", "starting_structure": "a calculated one from the Alexandria database"}, "values": {"refractive_index_at_long_wavelengths": 1.68, "electronic_permittivity": 2.81, "refractive_index_at_589_nm": 1.71, "refractive_index_at_589_nm_by_polarisation": {"across c": 1.71, "along c": 1.72}, "birefringence_at_long_wavelengths": 0.01, "birefringence_at_589_nm": 0.011, "abbe_number": 29, "onset_of_direct_absorption_at_1_per_μm_eV": 4.05, "onset_above_band_gap_eV": 0.14, "onset_of_direct_absorption_at_10_per_μm_eV": 5.5, "direct_absorption_at_589_nm_per_μm": 0, "efficiency_of_an_ideal_solar_cell_0.5_μm_thick_by_direct_absorption_percent": 0.0}, "ground_state": {"method": "r²SCAN+rVV10", "program": "dft", "energy_above_hull_meV_per_atom": 54, "magnetic_order": "none"}, "notes_on_the_results": {"notes": ["Every transition is moved up by 0.86 eV, which makes the least direct gap 3.92 eV, as in HSE06. That is also its band gap.", "The transition across r²SCAN+rVV10's least direct gap, at Γ, is weak: its Kane energy 2|p|²/m is 0.41 eV, as a mean over polarisations (0.00 across c and 1.2 along c). The first transition at that point whose mean Kane energy is 1 eV or more lies 1.45 eV higher.", "Some polarisation reaches 1 per μm at 3.99 eV, and at 4.07 eV all of them do, a spread of 0.08 eV. By axis, it is first reached at 4.07 eV across c and 3.99 eV along c.", "Up to 11 eV, the mean ε₂, smoothed by 0.1 eV, has peaks of 0.95 at 5.7 eV and 5.0 at 8.5 eV.", "Spin–orbit coupling, which is left out, narrows the least direct gap by 0.06 eV, and may move the onsets by as much."]}, "run_times": {"this_property": ["HSE06 single point with band energies (15 atoms, 16 k-points, bands at 2 k-points): 29 s on 16 vCPUs (Intel Xeon).", "r²SCAN+rVV10 single point with independent-particle optics (15 atoms, 50 k-points, 153 bands, k·p interpolation between the k-points): 1.7 min on 4 vCPUs (Intel Xeon).", "r²SCAN+rVV10 single point with independent-particle optics (15 atoms, 50 k-points, 1 k-point for the optics, 33 empty bands): 47 s on 4 vCPUs (Intel Xeon).", "Together these used 18 vCPU-minutes."]}}